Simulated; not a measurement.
{"formula": "(NH4)2SnP4O13", "space_group": "P-1", "property": "band gap", "method": {"name": "HSE06, without phonons or spin–orbit coupling, but for the values that name the coupling", "program": "dft"}, "notes": ["The change that spin–orbit coupling makes to the gap is from HSE06 made self-consistent with it."], "values": {"band_gap_eV": 6.3, "gap_type": "direct", "valence_top_at": "Γ", "conduction_bottom_at": "Γ", "least_direct_gap_eV": 6.3, "band_gap_with_spin_orbit_eV": 6.3, "least_direct_gap_with_spin_orbit_eV": 6.3}, "structure": {"cell": {"a": 5.07, "b": 7.996, "c": 14.896, "alpha": 83.94, "beta": 84.12, "gamma": 80.18}, "sites": [["N", "2i", 0.1869, 0.2314, -0.0041], ["N", "2i", 0.2388, 0.1613, 0.4687], ["H", "2i", 0.0055, 0.7176, 0.9802], ["H", "2i", 0.2062, 0.2401, 0.4111], ["H", "2i", 0.0683, 0.1804, 0.5131], ["H", "2i", 0.1983, 0.2199, 0.928], ["H", "2i", 0.2438, 0.1123, 0.0293], ["H", "2i", 0.3272, 0.3033, 0.0081], ["H", "2i", 0.2679, 0.0365, 0.4528], ["H", "2i", 0.4046, 0.1831, 0.4974], ["Sn", "2i", 0.0422, 0.4407, 0.7417], ["P", "2i", 0.1805, 0.8279, 0.7118], ["P", "2i", 0.1839, 0.9146, 0.1893], ["P", "2i", 0.3905, 0.7219, 0.3583], ["P", "2i", 0.4721, 0.5955, 0.8473], ["O", "2i", 0.0278, 0.2019, 0.8041], ["O", "2i", 0.0266, 0.1002, 0.207], ["O", "2i", 0.0585, 0.6816, 0.6826], ["O", "2i", 0.2471, 0.5765, 0.3394], ["O", "2i", 0.2224, 0.4597, 0.1575], ["O", "2i", 0.2409, 0.9584, 0.6398], ["O", "2i", 0.2866, 0.8048, 0.4428], ["O", "2i", 0.3416, 0.4498, 0.8205], ["O", "2i", 0.308, 0.343, 0.6424], ["O", "2i", 0.3587, 0.6635, 0.9342], ["O", "2i", 0.3502, 0.9298, 0.103], ["O", "2i", 0.3582, 0.8646, 0.2731], ["O", "2i", 0.4362, 0.7453, 0.7636]], "relaxed_in": "r²SCAN+rVV10", "starting_structure": "a calculated one from the Materials Project"}, "ground_state": {"method": "r²SCAN+rVV10", "program": "dft", "energy_above_hull_meV_per_atom": 0, "band_gap_eV": 5.08, "band_gap_with_spin_orbit_eV": 5.08, "magnetic_order": "none"}, "notes_on_the_results": {"on_the_method": {"known_error": "In our tests on 19 crystals other than halides to which it gave over 6 eV, HSE06 missed the measured gap, mostly an edge of absorption, by 0.65 eV on average, and was usually too narrow."}}, "run_times": {"this_property": ["HSE06 single point with band energies, 2 runs (56 atoms): 23 s (8 k-points, bands at 1 k-point) and 32 s (12 k-points, bands at 6 k-points) on 16 vCPUs (AMD EPYC).", "HSE06+SOC single point with band energies (56 atoms, 8 k-points, bands at 1 k-point): 1.8 min on 32 vCPUs (AMD EPYC).", "Together these used 73 vCPU-minutes."]}}